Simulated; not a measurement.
{"formula": "Cs3LaCe2Te6", "space_group": "C2/m", "property": "relaxed structure and formation energy", "method": {"name": "r²SCAN+rVV10", "program": "dft", "known_error": "On compounds with a large volume per atom in our tests, it missed measured formation enthalpies by 0.06 eV per atom and volumes by 1.7% on average. Its competing phases and elements may have used any of our builds. Put on one zero, their energies agreed within 0.13 meV per atom in nine of ten, but about one magnetic run in fifty ended in another state."}, "notes": ["A learned potential took the relaxation's first steps, and DFT finished it. No distortion of lower symmetry was looked for, except any that an order of spins or orbitals brings, so the crystal may be unstable against one.", "The values with spin–orbit coupling rest on a further run, with no atom moved and the spins started along c. All the others leave it out.", "The hull is built from a list of measured and predicted phases of these elements, in the same method. Most of those were relaxed by a learned potential and then loosely by DFT, which in a few left the potential's cell as it was.", "A label such as Cs1 counts that element's sites, in the structure's order.", "The formation energy is relative to bcc Cs, double hcp La, fcc Ce and trigonal Te.", "Our list of phases has no other structure of this formula, so none was compared.", "r²SCAN leaves the 4f electron of trivalent Ce at the Fermi level, which can make an insulator a metal. A partly filled 4f shell has several states in r²SCAN, and a calculation can end in one that is up to 0.1 eV per atom above the lowest.", "r²SCAN+rVV10 can choose the wrong magnetic order, or give one to a crystal that really has none.", "The moment on Ce is the spin alone, without the orbital moment, which opposes the spin and is usually larger."], "caution": "Some of these results are doubtful; see the notes after them.", "structure": {"cell": {"a": 8.144, "b": 14.105, "c": 9.256, "beta": 107.05}, "sites": [["Cs", "2a", 0, 0, 0], ["Cs", "4g", 0, 0.3341, 0], ["La", "2d", 0, 0.5, 0.5], ["Ce", "4h", 0, 0.1667, 0.5], ["Te", "4i", 0.2301, 0, 0.6972], ["Te", "8j", 0.2337, 0.3322, 0.6975]], "relaxed_in": "r²SCAN+rVV10", "before_relaxation": {"source": "a calculated one from the Alexandria database", "space_group": "C2/m", "cell": {"a": 8.221, "b": 14.237, "c": 9.317, "beta": 107.11}, "sites": [["Cs", "2a", 0, 0, 0], ["Cs", "4g", 0, 0.3341, 0], ["La", "2d", 0, 0.5, 0.5], ["Ce", "4h", 0, 0.1667, 0.5], ["Te", "4i", 0.2286, 0, 0.6943], ["Te", "8j", 0.2329, 0.332, 0.6945]]}}, "values": {"formation_energy_eV_per_atom": -1.706, "energy_above_hull_meV_per_atom": 0, "cohesive_energy_eV_per_atom": 4.23, "band_gap_eV": 1.07, "gap_is_direct": true, "least_direct_gap_eV": 1.07, "density_g_per_cm3": 5.17, "volume_Å3_per_atom": 42.35, "magnetic_order": "antiferromagnetic", "kind_of_order_is_decided_in_this_method": true, "net_moment_μB_per_formula_unit": 0.0, "formation_energy_with_spin_orbit_eV_per_atom": -1.699, "band_gap_with_spin_orbit_eV": 1.0, "dimensions_of_bonding": 3, "is_polar": false, "nearest_neighbours_Å": {"Ce–Te": 3.22, "La–Te": 3.24, "Cs–Te": 3.8}, "neighbours": {"Cs1": "6 Te (2 at 3.80 and 4 at 3.82 Å) [CsTe₆ octahedron, angles 76 to 104°]", "Cs2": "6 Te (2 at 3.81 and 4 at 3.82 Å) [CsTe₆ octahedron, angles 76 to 104°]", "La": "6 Te at 3.24 Å [LaTe₆ octahedron, angles 86 to 94°]", "Ce": "6 Te at 3.22 Å [CeTe₆ octahedron, angles 86 to 93°]", "Te1": "2 Ce at 3.22 Å, 1 La at 3.24 Å and 3 Cs (1 at 3.80 and 2 at 3.82 Å)", "Te2": "2 Ce at 3.22 Å, 1 La at 3.24 Å and 3 Cs (1 at 3.81 and 2 at 3.82 Å)"}, "lowest_mixture_of_other_formulas": [{"formula": "CsCeTe2", "space_group": "R-3m", "share_of_atoms": 0.667, "formation_energy_eV_per_atom": -1.679, "structure_is_by_analogy": true}, {"formula": "CsLaTe2", "space_group": "R-3m", "share_of_atoms": 0.333, "formation_energy_eV_per_atom": -1.759, "structure_is_by_analogy": true}], "energy_above_that_mixture_meV_per_atom": 0}, "notes_on_the_results": {"notes": ["The lowest orders that were compared lie within 1 meV per magnetic atom of each other, so in this method the crystal would order only below about 10 K, if at all, unless other pairs of spins couple more strongly.", "Through its 6 Te, La shares edges with 6 Ce. Through its 6 Te, Ce shares edges with 3 La and 3 Ce. That count leaves out Cs.", "The band gap is direct, at the zone-boundary point k = (0, 1, 0.5). The valence bands are as high at the zone-boundary point k = (0, 1, 0), to within 0.01 eV. Here k is in the reciprocal axes of the conventional cell.", "Beside the open 4f shell of trivalent Ce, the gap in r²SCAN+rVV10 usually opens at the 4f levels, and one of this size was typically a third of HSE06's in our tests."]}, "run_times": {"relaxation_and_ground_state": ["The learned potential PET-MAD, first guess at the structure, which DFT may not use (12 atoms): 11 s on 4 vCPUs (Intel Xeon).", "r²SCAN+rVV10 single point (12 atoms, 3×3×3 k-mesh, spin-polarised): 3.0 min on 4 vCPUs (Intel Xeon).", "r²SCAN+rVV10 single point, 12 runs (spin-polarised): from 33 s (12 atoms, 36 k-points, light settings) to 2.2 min (12 atoms, 128 k-points) on 16 vCPUs (Intel Xeon), summing to 14 min.", "r²SCAN+rVV10 relaxation, 3 runs (12 atoms, spin-polarised): from 2.7 min to 6.2 min (both of those: 96 k-points, 2 steps) on 16 vCPUs (Intel Xeon), summing to 14 min.", "r²SCAN+rVV10 single point (12 atoms, 36 k-points, light settings): 18 s on 4 vCPUs (Intel Xeon).", "r²SCAN+rVV10 single point, 4 runs (24 atoms, spin-polarised, light settings): from 21 s (18 k-points) to 35 s (20 k-points) on 16 vCPUs (Intel Xeon), summing to 1.9 min.", "r²SCAN+rVV10 single point with band energies, 3 runs (12 atoms, spin-polarised): from 69 s (16 k-points, bands at 8 k-points) to 6.0 min (96 k-points, bands at 79 k-points) on 16 vCPUs (Intel Xeon), summing to 10 min.", "r²SCAN+rVV10+SOC single point with band energies (12 atoms, 16 k-points, bands at 8 k-points): 5.4 min on 16 vCPUs (Intel Xeon).", "Together these used 12 vCPU-hours."]}}